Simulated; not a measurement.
{"formula": "Y3Pd4Al7", "space_group": "C2/m", "property": "relaxed structure and formation energy", "method": {"name": "r²SCAN", "program": "dft", "known_error": "On alloys and other crystals with few anions or none in our tests, it missed measured formation enthalpies by 0.05 eV per atom and volumes by 1.5% on average. Its competing phases and elements may have used one too. Put on one zero, their energies agreed within 0.13 meV per atom in nine of ten, but about one magnetic run in fifty ended in another state."}, "notes": ["A learned potential took the relaxation's first steps, and DFT finished it. No distortion of lower symmetry was looked for, except any that an order of spins or orbitals brings, so the crystal may be unstable against one.", "The hull is built from a list of measured and predicted phases of these elements, in the same method. Most of those were relaxed by a learned potential and then loosely by DFT, which in a few left the potential's cell as it was.", "In our tests the cohesive energies of 22 transition metals missed by 0.4 eV per atom on average, and a compound carries its elements' errors in proportion.", "The states at the Fermi level are averaged over about 0.1 eV.", "A label such as Y1 counts that element's sites, in the structure's order.", "The formation energy is relative to hcp Y (ferromagnetic in r²SCAN, unlike the real metal; the moments lower that metal by about 40 meV per Y atom), fcc Pd (ferromagnetic in r²SCAN, unlike the real metal; the moments lower that metal by about 10 meV per Pd atom) and fcc Al.", "Our list of phases has no other structure of this formula, so none was compared."], "values": {"formation_energy_eV_per_atom": -0.835, "energy_above_hull_meV_per_atom": 30, "cohesive_energy_eV_per_atom": 4.69, "band_gap_eV": 0.0, "states_at_fermi_level_per_eV_per_atom": 0.47, "unenhanced_sommerfeld_coefficient_mJ_per_K2_per_mol_of_atoms": 1.11, "density_g_per_cm3": 5.71, "volume_Å3_per_atom": 18.31, "magnetic_order": "none", "dimensions_of_bonding": 3, "is_polar": false, "nearest_neighbours_Å": {"Pd–Al": 2.52, "Y–Pd": 2.97}, "neighbours": {"Y1": "6 Pd (2 at 2.97 and 4 at 3.22 Å) and 10 Al (2 at 3.22, 4 at 3.44 and 4 at 3.47 Å)", "Y2": "4 Pd (2 at 3.03 and 2 at 3.11 Å) and 10 Al at 3.07 to 3.26 Å", "Pd1": "6 Al at 2.56 to 2.64 Å and 3 Y (1 at 2.97 and 2 at 3.11 Å)", "Pd2": "5 Al at 2.52 to 2.64 Å and 4 Y (2 at 3.03 and 2 at 3.22 Å)", "Al1": "2 Pd at 2.62 Å, 6 Al (2 at 2.84 and 4 at 2.90 Å) and 4 Y at 3.26 Å [distorted cuboctahedron]", "Al2": "3 Pd (2 at 2.54 and 1 at 2.64 Å), 3 Al (2 at 2.83 and 1 at 2.84 Å) and 4 Y (2 at 3.12, 1 at 3.20 and 1 at 3.22 Å)", "Al3": "4 Pd (2 at 2.56 and 2 at 2.63 Å), 1 Al at 2.71 Å and 5 Y (2 at 3.07, 1 at 3.22 and 2 at 3.44 Å) [2 more Al at 3.26 Å]", "Al4": "3 Pd (1 at 2.52 and 2 at 2.64 Å), 5 Al (1 at 2.71, 2 at 2.83 and 2 at 2.90 Å) and 4 Y (1 at 3.13, 1 at 3.18 and 2 at 3.47 Å)"}, "shortest_distances_of_other_pairs_Å": {"Y–Y": 3.92, "Pd–Pd": 3.95}, "lowest_mixture_of_other_formulas": [{"formula": "YPdAl2", "space_group": "Cmcm", "share_of_atoms": 0.571, "formation_energy_eV_per_atom": -0.837, "structure_is_by_analogy": true}, {"formula": "YPd2Al3", "space_group": "P6/mmm", "share_of_atoms": 0.429, "formation_energy_eV_per_atom": -0.902, "structure_is_by_analogy": true}], "energy_above_that_mixture_meV_per_atom": 30}, "structure": {"cell": {"a": 15.612, "b": 4.266, "c": 9.413, "beta": 125.14}, "sites": [["Y", "2a", 0, 0, 0], ["Y", "4i", 0.3069, 0, 0.3055], ["Pd", "4i", 0.1177, 0, 0.8404], ["Pd", "4i", 0.3377, 0, 0.714], ["Al", "2c", 0, 0, 0.5], ["Al", "4i", 0.1491, 0, 0.4188], ["Al", "4i", 0.3192, 0, 0.9751], ["Al", "4i", 0.4962, 0, 0.7056]], "relaxed_in": "r²SCAN", "before_relaxation": {"source": "a calculated one from the Alexandria database", "space_group": "C2/m", "cell": {"a": 15.732, "b": 4.284, "c": 9.435, "beta": 125.09}, "sites": [["Y", "2a", 0, 0, 0], ["Y", "4i", 0.308, 0, 0.3062], ["Pd", "4i", 0.1188, 0, 0.8418], ["Pd", "4i", 0.338, 0, 0.7144], ["Al", "2c", 0, 0, 0.5], ["Al", "4i", 0.15, 0, 0.4209], ["Al", "4i", 0.3195, 0, 0.9735], ["Al", "4i", 0.4962, 0, 0.7061]]}}, "notes_on_the_results": {"notes": ["The relaxed crystal is itself among the listed phases, one from Alexandria.", "No lower state came from starting with parallel or opposed spins."]}, "run_times": {"relaxation_and_ground_state": ["The learned potential PET-MAD, first guess at the structure, which DFT may not use (14 atoms): 18 s on 4 vCPUs (AMD EPYC).", "r²SCAN single point, 5 runs (14 atoms): from 12 s (135 k-points, light settings) to 22 s (40 k-points, spin-polarised) on 4 vCPUs (AMD EPYC), summing to 76 s.", "r²SCAN single point, 10 runs: from 9 s (14 atoms, 135 k-points, spin-polarised, light settings) to 33 s (28 atoms, 72 k-points, spin-polarised, light settings) on 16 vCPUs (AMD EPYC), summing to 2.8 min.", "r²SCAN relaxation (14 atoms, 144 k-points, 6 steps): 15 s on 16 vCPUs (AMD EPYC).", "r²SCAN single point with band energies (14 atoms, 189 k-points, bands at 270 k-points): 22 s on 16 vCPUs (AMD EPYC).", "Together these used 61 vCPU-minutes."]}}